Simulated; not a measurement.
{"formula": "Mg2CoSn2", "space_group": "C2/c", "property": "Mössbauer parameters", "of": {"nucleus": "119Sn"}, "method": {"name": "r²SCAN", "program": "dft", "known_error": "In our tests its isomer shifts missed 27 measured ones by 0.12 mm/s on average, and its splittings were typically a quarter off, and too large for tin(II)."}, "notes": ["The parameters are for atoms at rest. Velocities are for the γ ray of 23.87 keV. The splitting has the sign of eQVzz, for the excited level's tabulated quadrupole moment Q of −132 mb (Stone, IAEA, INDC(NDS)-0833, 2021).", "The hyperfine field rests on the calculated magnetic order, leaves out its orbital and dipolar parts, and isn't given as a value. At Sb in Pd₂MnSb it was 15% too large (Phys. Rev. C 13, OSTI 7362589).", "The isomer shift is against CaSnO₃ or SnO₂, from the density at the nucleus by a straight line that is fitted to the measured shifts of 27 sites. How well it ranks similar crystals hasn't been tested.", "Spin–orbit coupling is left out, which can move the gradients at and beside Sn. In our tests it moved some heavy elements' by next to nothing, and Bi's in Bi₂Se₃ by over half.", "The gradients are those of the magnetic state, whose order, uneven filling of the orbitals or slight distortion can give a site a gradient or an asymmetry that the structure's symmetry forbids.", "Where the asymmetry is near 1, the signs and Vzz's axis say little.", "The remaining notes are on the crystal's structure and ground state.", "r²SCAN puts the magnetic metals Cr, Fe and Co too low in energy beside many of their compounds, so one that has been made can seem unstable, most of all where that element is among its competing phases. r²SCAN puts grey tin, the reference for Sn, about 0.1 eV per atom too far below white tin, the metal (against the real difference in Mehl et al., arXiv:2010.07168). So a metal's formation energy can be about 0.1 eV too high for each Sn atom, as our fit to measured intermetallics also finds, with a wide scatter. That changes its energy above the hull only where elemental Sn is a competing phase.", "r²SCAN can give a metal moments that are too large, or that the real one lacks, and can choose the wrong order."], "values": {"sites": {"Sn": {"isomer_shift_mm_per_s": 2.04, "quadrupole_splitting_mm_per_s": -1.94, "Vzz_1e21_V_per_m2": 20.5, "asymmetry": 0.94, "Vzz_axis": "at 78° to its shortest bond (to Co)", "contact_hyperfine_field_T": null}}}, "structure": {"cell": {"a": 6.078, "b": 6.139, "c": 11.818, "beta": 99.2}, "sites": [["Mg", "8f", 0.2119, 0.0661, 0.1026], ["Co", "4e", 0, 0.3189, 0.25], ["Sn", "8f", 0.2311, 0.4448, 0.6409]], "relaxed_in": "r²SCAN", "starting_structure": "a calculated one from the Alexandria database"}, "ground_state": {"method": "r²SCAN", "program": "dft", "energy_above_hull_meV_per_atom": 149, "magnetic_order": "antiferromagnetic"}, "notes_on_the_results": {"notes": ["At Sn the calculation gives a contact hyperfine field of size 0.4 T.", "By Löwdin's projections, Sn's valence shell holds 1.69 s and 3.43 p electrons, of which the p orbital along the axis of Vzz holds 1.01 electrons, and the two across it 1.21 each on average. These counts move charge from anions to cations, so they compare only between sites with like neighbours, and to about 0.03 electron. In our tests such counts followed large changes of a gradient, but not always those of about 10%. In a few test crystals an s electron was worth about +3.6 mm/s of shift, and a p electron −0.4.", "The remaining notes are on the crystal's structure and ground state.", "The crystal's relaxation began in space group I4_1/amd with 10 atoms in the primitive cell, and didn't keep that symmetry."]}, "run_times": {"this_property": ["r²SCAN single point with electric field gradients, 2 runs (20 atoms, spin-polarised): 3.2 min (448 k-points) and 5.4 min (192 k-points) on 16 vCPUs.", "r²SCAN single point (20 atoms, 256 k-points, spin-polarised): 10 min on 16 vCPUs (Intel Xeon).", "Together these used 5.0 vCPU-hours."]}}